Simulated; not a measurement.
{"series": "NH₃ splitting across Ti–O in amorphous films", "what_changes": "the film", "about": "These values are gathered from the members' own records, and the series may have further members that aren't given here. A pair of members is compared in the methods that have both. The methods disagree on it if two put it in opposite orders, each by more than any stated margin, and it's otherwise too close to tell if one is within that margin. Signs are counted likewise. A percentage is null where the mean size is within the margin. Agreement between methods doesn't show that they're right.", "quantities": [{"quantity": "the lowest top over the free gas, in eV", "methods_and_checks": ["Plane-wave PAW DFT in VASP 6.6.1, at Γ, in periodic amorphous cells with no surface, which a learned potential quenched or annealed and DFT relaxed. The learned potential PET-MAD searched the bonds, and r²SCAN+rVV10 repeated a few. The other methods are single points at its structures. A molecule H–Y splits across a bond M–X, to give M–Y and X–H. It reacts, with no second one to help it, and energies have no zero-point term. A top is a path's highest saddle, and its barrier counts from the lowest minimum found before it, inside the film. A lowest value is among the few bonds that DFT repeated, and a typical one is a mean over about three near the potential's median. Energies over the free gas include the strain of making room in a cell of fixed volume, which a surface would spare, and which can outweigh the bonds' own energies in a dense film or for a large molecule. At a metal, Y usually ends among several cations, of which M is only one and needn't be the nearest, so a film's different bonds can give much the same products. In a silicate X may have no second Si, so that the reaction there cuts no bridge between two Si. These reactions missed our thin check against measurements: the lowest energies of reaction were about 1.1 eV (530%) too low, the measured ones lay between our lowest and typical ones, and one of three orders was wrong. In small molecules all four functionals put such tops about 0.2 eV (15%) under CCSD(T)'s, so their agreement doesn't bound the error. A typical value is also unsure by about 0.2 eV (11 to 27%), from the choice of bonds. In films with a metal, a harder search moved values by up to 0.4 eV (about half their size), and a large molecule's typical ones by far more."], "members": [{"member": "amorphous SrTiO₃", "note": "M and X stay bonded.", "r²SCAN+rVV10": 0.12, "r²SCAN": 0.42, "rev-vdW-DF2": 0.31, "PBE0-D3(BJ)": 0.0}, {"member": "amorphous TiO₂", "note": "M and X stay bonded.", "r²SCAN+rVV10": 0.48, "r²SCAN": 0.82, "rev-vdW-DF2": 0.67, "PBE0-D3(BJ)": 0.43}, {"member": "amorphous TiSi₂O₆", "note": "The path's own end is only 0.04 eV under its top, so the way on to the products' lowest form may pass higher.", "r²SCAN+rVV10": 0.04, "r²SCAN": 0.28, "rev-vdW-DF2": 0.1, "PBE0-D3(BJ)": 0.13}], "agreement": {"margin": 0.1, "all methods": {"on_each_member's_sign": {"agree": 1, "disagree": 0, "too_close_to_tell": 2}, "on_each_pair's_order": {"agree": 2, "disagree": 1}}, "r²SCAN against r²SCAN+rVV10": {"on_each_member's_sign": {"agree": 2, "disagree": 0, "too_close_to_tell": 1}, "on_each_pair's_order": {"agree": 2, "disagree": 0, "too_close_to_tell": 1}, "mean_difference": 0.293, "mean_absolute_difference_as_percent_of_the_mean_size": 137.5, "mean_absolute_difference_in_changes_between_members_as_percent_of_their_mean_size": 22.7}, "rev-vdW-DF2 against r²SCAN+rVV10": {"on_each_member's_sign": {"agree": 2, "disagree": 0, "too_close_to_tell": 1}, "on_each_pair's_order": {"agree": 2, "disagree": 0, "too_close_to_tell": 1}, "mean_difference": 0.147, "mean_absolute_difference_as_percent_of_the_mean_size": 68.8, "mean_absolute_difference_in_changes_between_members_as_percent_of_their_mean_size": 29.5}, "PBE0-D3(BJ) against r²SCAN+rVV10": {"on_each_member's_sign": {"agree": 1, "disagree": 0, "too_close_to_tell": 2}, "on_each_pair's_order": {"agree": 2, "disagree": 0, "too_close_to_tell": 1}, "mean_difference": -0.0267, "mean_absolute_difference_as_percent_of_the_mean_size": 40.6, "mean_absolute_difference_in_changes_between_members_as_percent_of_their_mean_size": 47.7}}}, {"quantity": "the barrier at the bond with the lowest top, in eV", "methods_and_checks": ["Plane-wave PAW DFT in VASP 6.6.1, at Γ, in periodic amorphous cells with no surface, which a learned potential quenched or annealed and DFT relaxed. The learned potential PET-MAD searched the bonds, and r²SCAN+rVV10 repeated a few. The other methods are single points at its structures. A molecule H–Y splits across a bond M–X, to give M–Y and X–H. It reacts, with no second one to help it, and energies have no zero-point term. A top is a path's highest saddle, and its barrier counts from the lowest minimum found before it, inside the film. A lowest value is among the few bonds that DFT repeated, and a typical one is a mean over about three near the potential's median. Energies over the free gas include the strain of making room in a cell of fixed volume, which a surface would spare, and which can outweigh the bonds' own energies in a dense film or for a large molecule. At a metal, Y usually ends among several cations, of which M is only one and needn't be the nearest, so a film's different bonds can give much the same products. In a silicate X may have no second Si, so that the reaction there cuts no bridge between two Si. These reactions missed our thin check against measurements: the lowest energies of reaction were about 1.1 eV (530%) too low, the measured ones lay between our lowest and typical ones, and one of three orders was wrong. In small molecules all four functionals put such tops about 0.2 eV (15%) under CCSD(T)'s, so their agreement doesn't bound the error. A typical value is also unsure by about 0.2 eV (11 to 27%), from the choice of bonds. In films with a metal, a harder search moved values by up to 0.4 eV (about half their size), and a large molecule's typical ones by far more."], "members": [{"member": "amorphous SrTiO₃", "note": "M and X stay bonded.", "r²SCAN+rVV10": 0.17, "r²SCAN": 0.17, "rev-vdW-DF2": 0.18, "PBE0-D3(BJ)": 0.18}, {"member": "amorphous TiO₂", "note": "M and X stay bonded.", "r²SCAN+rVV10": 1.07, "r²SCAN": 1.07, "rev-vdW-DF2": 1.1, "PBE0-D3(BJ)": 1.02}, {"member": "amorphous TiSi₂O₆", "note": "The path's own end is only 0.04 eV under its top, so the way on to the products' lowest form may pass higher.", "r²SCAN+rVV10": 1.03, "r²SCAN": 1.01, "rev-vdW-DF2": 0.96, "PBE0-D3(BJ)": 1.0}], "agreement": {"margin": 0.1, "all methods": {"on_each_member's_sign": {"agree": 3, "disagree": 0}, "on_each_pair's_order": {"agree": 2, "disagree": 0, "too_close_to_tell": 1}}, "r²SCAN against r²SCAN+rVV10": {"on_each_member's_sign": {"agree": 3, "disagree": 0}, "on_each_pair's_order": {"agree": 2, "disagree": 0, "too_close_to_tell": 1}, "mean_difference": -0.00667, "mean_absolute_difference_as_percent_of_the_mean_size": 0.9, "mean_absolute_difference_in_changes_between_members_as_percent_of_their_mean_size": 2.2}, "rev-vdW-DF2 against r²SCAN+rVV10": {"on_each_member's_sign": {"agree": 3, "disagree": 0}, "on_each_pair's_order": {"agree": 2, "disagree": 0, "too_close_to_tell": 1}, "mean_difference": -0.01, "mean_absolute_difference_as_percent_of_the_mean_size": 4.8, "mean_absolute_difference_in_changes_between_members_as_percent_of_their_mean_size": 11.1}, "PBE0-D3(BJ) against r²SCAN+rVV10": {"on_each_member's_sign": {"agree": 3, "disagree": 0}, "on_each_pair's_order": {"agree": 2, "disagree": 0, "too_close_to_tell": 1}, "mean_difference": -0.0233, "mean_absolute_difference_as_percent_of_the_mean_size": 4.0, "mean_absolute_difference_in_changes_between_members_as_percent_of_their_mean_size": 6.7}}}, {"quantity": "the lowest energy of reaction, in eV", "methods_and_checks": ["Plane-wave PAW DFT in VASP 6.6.1, at Γ, in periodic amorphous cells with no surface, which a learned potential quenched or annealed and DFT relaxed. The learned potential PET-MAD searched the bonds, and r²SCAN+rVV10 repeated a few. The other methods are single points at its structures. A molecule H–Y splits across a bond M–X, to give M–Y and X–H. It reacts, with no second one to help it, and energies have no zero-point term. A top is a path's highest saddle, and its barrier counts from the lowest minimum found before it, inside the film. A lowest value is among the few bonds that DFT repeated, and a typical one is a mean over about three near the potential's median. Energies over the free gas include the strain of making room in a cell of fixed volume, which a surface would spare, and which can outweigh the bonds' own energies in a dense film or for a large molecule. At a metal, Y usually ends among several cations, of which M is only one and needn't be the nearest, so a film's different bonds can give much the same products. In a silicate X may have no second Si, so that the reaction there cuts no bridge between two Si. These reactions missed our thin check against measurements: the lowest energies of reaction were about 1.1 eV (530%) too low, the measured ones lay between our lowest and typical ones, and one of three orders was wrong. In small molecules all four functionals put such tops about 0.2 eV (15%) under CCSD(T)'s, so their agreement doesn't bound the error. A typical value is also unsure by about 0.2 eV (11 to 27%), from the choice of bonds. In films with a metal, a harder search moved values by up to 0.4 eV (about half their size), and a large molecule's typical ones by far more."], "members": [{"member": "amorphous SrTiO₃", "note": "M and X stay bonded.", "r²SCAN+rVV10": -0.09, "r²SCAN": 0.22, "rev-vdW-DF2": 0.16, "PBE0-D3(BJ)": -0.23}, {"member": "amorphous TiO₂", "note": "M and X stay bonded.", "r²SCAN+rVV10": -0.34, "r²SCAN": -0.02, "rev-vdW-DF2": -0.15, "PBE0-D3(BJ)": -0.41}, {"member": "amorphous TiSi₂O₆", "r²SCAN+rVV10": -1.06, "r²SCAN": -0.77, "rev-vdW-DF2": -0.76, "PBE0-D3(BJ)": -1.09}], "agreement": {"margin": 0.1, "all methods": {"on_each_member's_sign": {"agree": 1, "disagree": 1, "too_close_to_tell": 1}, "on_each_pair's_order": {"agree": 3, "disagree": 0}}, "r²SCAN against r²SCAN+rVV10": {"on_each_member's_sign": {"agree": 1, "disagree": 0, "too_close_to_tell": 2}, "on_each_pair's_order": {"agree": 3, "disagree": 0}, "mean_difference": 0.307, "mean_absolute_difference_as_percent_of_the_mean_size": 61.7, "mean_absolute_difference_in_changes_between_members_as_percent_of_their_mean_size": 3.1}, "rev-vdW-DF2 against r²SCAN+rVV10": {"on_each_member's_sign": {"agree": 2, "disagree": 0, "too_close_to_tell": 1}, "on_each_pair's_order": {"agree": 3, "disagree": 0}, "mean_difference": 0.247, "mean_absolute_difference_as_percent_of_the_mean_size": 49.7, "mean_absolute_difference_in_changes_between_members_as_percent_of_their_mean_size": 11.3}, "PBE0-D3(BJ) against r²SCAN+rVV10": {"on_each_member's_sign": {"agree": 2, "disagree": 0, "too_close_to_tell": 1}, "on_each_pair's_order": {"agree": 3, "disagree": 0}, "mean_difference": -0.08, "mean_absolute_difference_as_percent_of_the_mean_size": 16.1, "mean_absolute_difference_in_changes_between_members_as_percent_of_their_mean_size": 11.3}}}, {"quantity": "a typical top over the free gas, in eV", "methods_and_checks": ["Plane-wave PAW DFT in VASP 6.6.1, at Γ, in periodic amorphous cells with no surface, which a learned potential quenched or annealed and DFT relaxed. The learned potential PET-MAD searched the bonds, and r²SCAN+rVV10 repeated a few. The other methods are single points at its structures. A molecule H–Y splits across a bond M–X, to give M–Y and X–H. It reacts, with no second one to help it, and energies have no zero-point term. A top is a path's highest saddle, and its barrier counts from the lowest minimum found before it, inside the film. A lowest value is among the few bonds that DFT repeated, and a typical one is a mean over about three near the potential's median. Energies over the free gas include the strain of making room in a cell of fixed volume, which a surface would spare, and which can outweigh the bonds' own energies in a dense film or for a large molecule. At a metal, Y usually ends among several cations, of which M is only one and needn't be the nearest, so a film's different bonds can give much the same products. In a silicate X may have no second Si, so that the reaction there cuts no bridge between two Si. These reactions missed our thin check against measurements: the lowest energies of reaction were about 1.1 eV (530%) too low, the measured ones lay between our lowest and typical ones, and one of three orders was wrong. In small molecules all four functionals put such tops about 0.2 eV (15%) under CCSD(T)'s, so their agreement doesn't bound the error. A typical value is also unsure by about 0.2 eV (11 to 27%), from the choice of bonds. In films with a metal, a harder search moved values by up to 0.4 eV (about half their size), and a large molecule's typical ones by far more."], "members": [{"member": "amorphous SrTiO₃", "note": "It's over 3 bonds. M and X stay bonded at 3 of them.", "r²SCAN+rVV10": 1.85, "r²SCAN": 2.16, "rev-vdW-DF2": 2.04, "PBE0-D3(BJ)": 1.78}, {"member": "amorphous TiO₂", "note": "It's over 3 bonds. M and X stay bonded at 3 of them.", "r²SCAN+rVV10": 2.19, "r²SCAN": 2.54, "rev-vdW-DF2": 2.32, "PBE0-D3(BJ)": 2.15}, {"member": "amorphous TiSi₂O₆", "note": "It's over 3 bonds. M and X stay bonded at 2 of them. A doubt at one of them: The path's own end is only 0.10 eV under its top, so the way on to the products' lowest form may pass higher.", "r²SCAN+rVV10": 0.99, "r²SCAN": 1.26, "rev-vdW-DF2": 1.16, "PBE0-D3(BJ)": 1.02}], "agreement": {"margin": 0.1, "all methods": {"on_each_member's_sign": {"agree": 3, "disagree": 0}, "on_each_pair's_order": {"agree": 3, "disagree": 0}}, "r²SCAN against r²SCAN+rVV10": {"on_each_member's_sign": {"agree": 3, "disagree": 0}, "on_each_pair's_order": {"agree": 3, "disagree": 0}, "mean_difference": 0.31, "mean_absolute_difference_as_percent_of_the_mean_size": 18.5, "mean_absolute_difference_in_changes_between_members_as_percent_of_their_mean_size": 6.7}, "rev-vdW-DF2 against r²SCAN+rVV10": {"on_each_member's_sign": {"agree": 3, "disagree": 0}, "on_each_pair's_order": {"agree": 3, "disagree": 0}, "mean_difference": 0.163, "mean_absolute_difference_as_percent_of_the_mean_size": 9.7, "mean_absolute_difference_in_changes_between_members_as_percent_of_their_mean_size": 5.0}, "PBE0-D3(BJ) against r²SCAN+rVV10": {"on_each_member's_sign": {"agree": 3, "disagree": 0}, "on_each_pair's_order": {"agree": 3, "disagree": 0}, "mean_difference": -0.0267, "mean_absolute_difference_as_percent_of_the_mean_size": 2.8, "mean_absolute_difference_in_changes_between_members_as_percent_of_their_mean_size": 8.3}}}, {"quantity": "a typical energy of reaction, in eV", "methods_and_checks": ["Plane-wave PAW DFT in VASP 6.6.1, at Γ, in periodic amorphous cells with no surface, which a learned potential quenched or annealed and DFT relaxed. The learned potential PET-MAD searched the bonds, and r²SCAN+rVV10 repeated a few. The other methods are single points at its structures. A molecule H–Y splits across a bond M–X, to give M–Y and X–H. It reacts, with no second one to help it, and energies have no zero-point term. A top is a path's highest saddle, and its barrier counts from the lowest minimum found before it, inside the film. A lowest value is among the few bonds that DFT repeated, and a typical one is a mean over about three near the potential's median. Energies over the free gas include the strain of making room in a cell of fixed volume, which a surface would spare, and which can outweigh the bonds' own energies in a dense film or for a large molecule. At a metal, Y usually ends among several cations, of which M is only one and needn't be the nearest, so a film's different bonds can give much the same products. In a silicate X may have no second Si, so that the reaction there cuts no bridge between two Si. These reactions missed our thin check against measurements: the lowest energies of reaction were about 1.1 eV (530%) too low, the measured ones lay between our lowest and typical ones, and one of three orders was wrong. In small molecules all four functionals put such tops about 0.2 eV (15%) under CCSD(T)'s, so their agreement doesn't bound the error. A typical value is also unsure by about 0.2 eV (11 to 27%), from the choice of bonds. In films with a metal, a harder search moved values by up to 0.4 eV (about half their size), and a large molecule's typical ones by far more."], "members": [{"member": "amorphous SrTiO₃", "note": "It's over 3 bonds. M and X stay bonded at 3 of them.", "r²SCAN+rVV10": 1.2, "r²SCAN": 1.51, "rev-vdW-DF2": 1.44, "PBE0-D3(BJ)": 1.1}, {"member": "amorphous TiO₂", "note": "It's over 3 bonds. M and X stay bonded at 3 of them.", "r²SCAN+rVV10": 1.3, "r²SCAN": 1.66, "rev-vdW-DF2": 1.47, "PBE0-D3(BJ)": 1.25}, {"member": "amorphous TiSi₂O₆", "note": "It's over 3 bonds. M and X stay bonded at 2 of them.", "r²SCAN+rVV10": 0.31, "r²SCAN": 0.59, "rev-vdW-DF2": 0.51, "PBE0-D3(BJ)": 0.38}], "agreement": {"margin": 0.1, "all methods": {"on_each_member's_sign": {"agree": 3, "disagree": 0}, "on_each_pair's_order": {"agree": 2, "disagree": 0, "too_close_to_tell": 1}}, "r²SCAN against r²SCAN+rVV10": {"on_each_member's_sign": {"agree": 3, "disagree": 0}, "on_each_pair's_order": {"agree": 2, "disagree": 0, "too_close_to_tell": 1}, "mean_difference": 0.317, "mean_absolute_difference_as_percent_of_the_mean_size": 33.8, "mean_absolute_difference_in_changes_between_members_as_percent_of_their_mean_size": 8.1}, "rev-vdW-DF2 against r²SCAN+rVV10": {"on_each_member's_sign": {"agree": 3, "disagree": 0}, "on_each_pair's_order": {"agree": 2, "disagree": 0, "too_close_to_tell": 1}, "mean_difference": 0.203, "mean_absolute_difference_as_percent_of_the_mean_size": 21.7, "mean_absolute_difference_in_changes_between_members_as_percent_of_their_mean_size": 7.1}, "PBE0-D3(BJ) against r²SCAN+rVV10": {"on_each_member's_sign": {"agree": 3, "disagree": 0}, "on_each_pair's_order": {"agree": 2, "disagree": 0, "too_close_to_tell": 1}, "mean_difference": -0.0267, "mean_absolute_difference_as_percent_of_the_mean_size": 7.8, "mean_absolute_difference_in_changes_between_members_as_percent_of_their_mean_size": 17.2}}}]}